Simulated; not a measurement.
{"subject": "wurtzite CdS with In on 2.78% of the Cd sites (5.5×10²⁰ cm⁻³)", "series": ["Dopants on 2.78% of the Cd sites of wurtzite CdS (5.5×10²⁰ cm⁻³)", "In on Cd in wurtzite CdS"], "host": {"name": "wurtzite CdS", "space_group": "P6_3mc", "conventional_vectors_ang": {"a": [2.072, 3.588, 0.0], "b": [2.072, -3.588, 0.0], "c": [0.0, 0.0, -6.736]}, "about": "Its lattice was relaxed beforehand in our DFT code, with r²SCAN+rVV10.", "conduction_edge_at": "Γ", "valence_edge_at": "Γ"}, "cell": {"about": "One neutral dopant in a periodic cell with the undoped lattice, so the dopants form an ordered array, all of them substitutional, with no pairs, clusters or compensating defects. It doesn't show whether so much can be dissolved, or how much of it would be active in a real sample. In particular, one neutral dopant can't form a negative DX centre by taking another's electron.", "formula": "Cd35S36In", "nearest_dopants_apart_ang": 12.4, "vectors_ang": [[6.215, 10.765, 0.0], [-6.215, 10.765, 0.0], [0.0, 0.0, 13.472]]}, "structure": {"method": "r²SCAN in VASP 6.6.1 (our patched build), on a k-mesh of 3×3×3, through Γ, with our own optimiser. PBEsol first relaxed 6 starts with no symmetry in a cell of 72 atoms: the dopant on its site, with its neighbours moved out or in, with a bond broken in either of two ways, and shaken. r²SCAN then relaxed the lowest few there, each with the symmetry that it nearly had, and the best once more with no symmetry and a bond stretched. A form with less symmetry is taken only if it's lower by about 0.03 eV. In r²SCAN, a dopant whose valence differs from the replaced atom's began with a moment, and unless one is given lost it, or was lower without it. A hybrid's own relaxation, which wasn't run, might trap a carrier that this leaves free.", "site": "Cd site, beside 4 S", "point_group": "3m", "keeps_the_site's_symmetry": true, "dopant's_move_ang": 0.0, "bonds_ang": ["S 2.504", "S 2.504", "S 2.504", "S 2.509"], "the_replaced_atom's_bonds_ang": ["S 2.532", "S 2.532", "S 2.532", "S 2.538"], "atoms_near_the_dopant_ang": ["In 0.000 0.000 0.000", "S 0.000 2.365 -0.822", "S 2.049 -1.183 -0.822", "S -2.049 -1.183 -0.822", "S 0.000 0.000 2.509", "Cd 0.000 2.426 3.379", "Cd 2.101 -1.213 3.379", "Cd -2.101 -1.213 3.379", "Cd 0.000 2.396 -3.404", "Cd 2.075 -1.198 -3.404", "Cd -2.075 -1.198 -3.404", "Cd -2.100 3.604 0.010", "Cd 2.071 -3.621 0.010", "Cd 2.101 3.604 0.010", "Cd 4.172 0.017 0.010", "Cd -2.071 -3.621 0.010", "Cd -4.172 0.017 0.010", "S 0.000 0.000 -4.197"]}, "lattice_strain": {"method": "r²SCAN in VASP 6.6.1 (our patched build): the doped cell's stress, less the undoped cell's and corrected for the plane waves' cutoff and the forces left on its atoms, over the host's stiffness. This is the strain that would free the cell, to first order, averaged over the dopant's orientations. It includes the free carriers' own effect. The bands below are at the undoped lattice, and the gap's further change is the undoped host's under this strain, in r²SCAN.", "known_error": "Against measured lattices, for 17 dopants in Si, Ge, diamond, GaAs, GaSb and two oxides, the median error in the strain over the dopants' density was 0.25 Å³, or 9%, with every sign right, which passed our check. In those oxides, Nb's in SrTiO₃ was 1% too large, and Sn's in In₂O₃ 37% too small. It has no layered host.", "mean_linear_strain_percent": 0.17, "by_axis_percent": {"across c": 0.119, "along c": 0.272}, "linear_strain_over_the_dopants'_density_ang3": 3.06, "gap's_further_change_eV": -0.015}, "bands": {"method": "Each method is a self-consistent run in VASP 6.6.1 (our patched build) on the structure above, with a Gaussian smearing of 0.08 eV and no spin–orbit coupling. Our own script unfolds its orbitals by projecting them on the host's Bloch states. A doped cell's band edge is where most of the weight of the host's edge state has gone, so the dopant's own states may lie in the gap beyond it. Where the dopant splits degenerate states, an edge or valley is the mean of those that fold onto one k-point of the cell. Changes are from the same cell with no dopant, and an edge's own shift is against the mean potential at the cores of the host's atoms beyond the dopant's neighbours. A share on an atom is that of the weight within all the atoms' spheres. Carriers count as free where over half of their orbital (or 35%, if that gives a whole number of them) lies on the host's few states nearest the edge, or nearly all on its nearest dozen, and the edge itself holds some. Two filled orbitals that share one such state evenly count as one. The plane waves reach 330 eV, with the PAW files Cd_GW, In_d_GW and S_GW. The undoped host's Fermi surface for that many carriers comes from fine k-meshes of its primitive cell, in the same method, at 0 K, and gives the rigid bands' values. The unfolded band's shift and slope at one pair of k-points then give the values with the dopant, and those with the same carriers in a uniform background in its place. Those points lie away from the array's Bragg planes, on HSE06's surface for the nearest of 0.5, 1, 2 or 3 carriers in the cell. An ordered array also slows an orbital just by mixing in the host's states that it folds nearby, as a random alloy wouldn't. So the slope is divided by that which the same mixture of up to 14 of the nearest would have in the rigid bands. The Fermi level and the edges keep the array's repulsion between those states, except among nearly level ones, whose mean is taken. The optical mass is ne²/ε₀ωp², with ωp unscreened, so a measured plasma edge lies lower by about √ε∞. It has no enhancement by phonons. None of these functionals has the carriers' dynamical screening, which narrows a real doped crystal's gap, and only the hybrid has part of their exchange. The absorption edge is the lowest vertical transition that the carriers don't block, whether or not it's allowed, with no excitons or band tails. The band that holds no carriers is taken to shift as its edge does. The array folds host states near the conduction edge onto each other, and the dopant's self-consistent potential mixes them. The scattering potential is the root-mean-square matrix element between those that first become nearly level, about 0.85 eV from the edge and 0.47 Å⁻¹ apart, times the cell's volume. Where a second band is nearly level at the same wavevector, the mean includes the element with it too, which may be zero by symmetry. In the Born approximation the rate of scattering between them goes as its square. It isn't a mobility, and says nothing of scattering between other states. It's left out where the dopant mixes them strongly with further levels.", "known_error": "The masses missed our check against measured plasma energies: for 10 pairs of host and dopant, HSE06's median error was 32%, and the meta-GGAs' 19 to 34%. In HSE06, Mo in In₂O₃ got no mass, and counts as a miss. P in Ge was within 1%, Sn in In₂O₃ about 10% too light, C in GaAs 45% too heavy, and Nb in SrTiO₃ 65% too light. Two labs' masses for Al in ZnO themselves differ by a factor of 1.8. The rise of the absorption edge, or of the Fermi level over the valence edge, missed our check: for 10 donors in oxides and GaN, HSE06's was always above the measured one, by a median of 0.24 eV, or 82%, and the meta-GGAs' by 0.23 to 0.29 eV. It had the right order in 39 of the 41 pairs of one lab's samples that differ by over 0.05 eV. The gap's narrowing by carriers missed our check: for Si in β-Ga₂O₃ and Zn in GaAs, HSE06 gave only about 12% of that inferred from measurements, and the meta-GGAs about 5%. In our tests on F in ZnO and Al in Si, a cutoff of 620 eV with finer grids moved the meta-GGAs' change of gap, Fermi level and mass by at most 1%. For Al in 54 atoms of Si, a finer k-mesh moved HSE06's by 3%, 1% and under 1%. The array's shape matters. For 147 dopants in two shapes of cell, scaled to one concentration, r²SCAN's change of gap differed by a median of 0.012 eV (28% of it), and for one in ten by over 0.04 eV, or more than its own size. Between two shapes of cell, for 120 donors and acceptors in r²SCAN, the dopant's effect on the Fermi level differed by a median of 0.006 eV (2% of its depth), and for one in ten by over 0.04 eV (9%). Its effect on the mass differed by under 4% of the mass for nine in ten.", "HSE06, a screened hybrid": {"k_mesh": "2×2×2, shifted off Γ", "spin": "It was run without spin.", "outcome": "Each dopant gives 1 free electron to the host's conduction band, or 5.5×10²⁰ cm⁻³.", "undoped_gap_eV": 2.215, "gap_change_eV": -0.122, "conduction_edge": {"shift_eV": -0.153, "weight_kept_percent": 97, "on_the_dopant_percent": 5.3}, "valence_edge": {"shift_eV": -0.031, "weight_kept_percent": 97, "on_the_dopant_percent": 0.2}, "free_electrons": {"with_the_dopant": {"fermi_level_above_the_conduction_edge_eV": 0.934, "fermi_level_above_the_valence_edge_eV": 3.027, "absorption_edge's_rise_eV": 0.96, "optical_mass_in_electron_masses": 0.364, "unscreened_plasma_energy_eV": 1.45}, "undoped_in_a_uniform_background": {"gap_change_eV": -0.07, "fermi_level_above_the_conduction_edge_eV": 0.972, "absorption_edge's_rise_eV": 1.05, "optical_mass_in_electron_masses": 0.353, "unscreened_plasma_energy_eV": 1.47}, "undoped_with_rigid_bands": {"fermi_level_above_the_conduction_edge_eV": 0.954, "absorption_edge's_rise_eV": 1.102, "optical_mass_in_electron_masses": 0.358, "optical_mass_by_axis": {"across c": 0.369, "along c": 0.337}, "unscreened_plasma_energy_eV": 1.46, "states_at_the_fermi_level_per_eV_cm3": 1.2e+21}}, "band_at_the_fermi_surface": {"slope_over_the_undoped_band's": 0.98, "with_only_the_seven_nearest_put_down_to_the_array": 0.96, "with_the_array's_own_slowing": 0.91, "weight_kept_percent": 86, "on_the_dopant_percent": 10.0, "mostly_in_its_shell": "s", "on_the_replaced_atom_when_undoped_percent": 1.3}, "scattering_potential_for_electrons_eV_ang3": 200.0}, "r²SCAN, a meta-GGA": {"k_mesh": "4×4×4, shifted off Γ", "spin": "It was run without spin.", "outcome": "Each dopant gives 1 free electron to the host's conduction band, or 5.5×10²⁰ cm⁻³.", "undoped_gap_eV": 1.659, "gap_change_eV": -0.072, "conduction_edge": {"shift_eV": -0.102, "weight_kept_percent": 97, "on_the_dopant_percent": 5.9}, "valence_edge": {"shift_eV": -0.03, "weight_kept_percent": 96, "on_the_dopant_percent": 0.1}, "free_electrons": {"with_the_dopant": {"fermi_level_above_the_conduction_edge_eV": 0.909, "fermi_level_above_the_valence_edge_eV": 2.495, "absorption_edge's_rise_eV": 0.976, "optical_mass_in_electron_masses": 0.391, "unscreened_plasma_energy_eV": 1.4}, "undoped_in_a_uniform_background": {"gap_change_eV": -0.016, "fermi_level_above_the_conduction_edge_eV": 0.95, "absorption_edge's_rise_eV": 1.074, "optical_mass_in_electron_masses": 0.374, "unscreened_plasma_energy_eV": 1.43}, "undoped_with_rigid_bands": {"fermi_level_above_the_conduction_edge_eV": 0.946, "absorption_edge's_rise_eV": 1.086, "optical_mass_in_electron_masses": 0.375, "optical_mass_by_axis": {"across c": 0.386, "along c": 0.353}, "unscreened_plasma_energy_eV": 1.43, "states_at_the_fermi_level_per_eV_cm3": 1.3e+21}, "rigid_bands'_change_with_spin_orbit_coupling": {"fermi_level's_depth_eV": 0.0, "optical_mass_percent": 0}}, "band_at_the_fermi_surface": {"slope_over_the_undoped_band's": 0.96, "with_only_the_seven_nearest_put_down_to_the_array": 0.93, "with_the_array's_own_slowing": 0.88, "weight_kept_percent": 84, "on_the_dopant_percent": 13.0, "mostly_in_its_shell": "s", "on_the_replaced_atom_when_undoped_percent": 1.3}, "scattering_potential_for_electrons_eV_ang3": 180.0}, "TASK, a meta-GGA made for band gaps": {"k_mesh": "4×4×4, shifted off Γ", "spin": "It was run without spin.", "outcome": "Each dopant gives 1 free electron to the host's conduction band, or 5.5×10²⁰ cm⁻³.", "undoped_gap_eV": 2.785, "gap_change_eV": -0.122, "conduction_edge": {"shift_eV": -0.15, "weight_kept_percent": 93, "on_the_dopant_percent": 7.5}, "valence_edge": {"shift_eV": -0.028, "weight_kept_percent": 97, "on_the_dopant_percent": 0.1}, "free_electrons": {"with_the_dopant": {"fermi_level_above_the_conduction_edge_eV": 0.718, "fermi_level_above_the_valence_edge_eV": 3.381, "absorption_edge's_rise_eV": 0.737, "optical_mass_in_electron_masses": 0.458, "unscreened_plasma_energy_eV": 1.29}, "undoped_in_a_uniform_background": {"gap_change_eV": -0.049, "fermi_level_above_the_conduction_edge_eV": 0.829, "absorption_edge's_rise_eV": 0.922, "optical_mass_in_electron_masses": 0.393, "unscreened_plasma_energy_eV": 1.4}, "undoped_with_rigid_bands": {"fermi_level_above_the_conduction_edge_eV": 0.822, "absorption_edge's_rise_eV": 0.963, "optical_mass_in_electron_masses": 0.395, "optical_mass_by_axis": {"across c": 0.412, "along c": 0.365}, "unscreened_plasma_energy_eV": 1.39, "states_at_the_fermi_level_per_eV_cm3": 1.3e+21}}, "band_at_the_fermi_surface": {"slope_over_the_undoped_band's": 0.86, "with_only_the_seven_nearest_put_down_to_the_array": 0.79, "with_the_array's_own_slowing": 0.67, "weight_kept_percent": 59, "on_the_dopant_percent": 21.0, "mostly_in_its_shell": "s", "on_the_replaced_atom_when_undoped_percent": 1.5}, "notes": ["The mass with the dopant is rough, and may change much with the cell, since the band keeps only 59% of its weight at the sampled k-points."]}, "LAK, a meta-GGA made for gaps and bonding": {"k_mesh": "4×4×4, shifted off Γ", "spin": "It was run without spin.", "outcome": "Each dopant gives 1 free electron to the host's conduction band, or 5.5×10²⁰ cm⁻³.", "undoped_gap_eV": 2.002, "gap_change_eV": -0.065, "conduction_edge": {"shift_eV": -0.095, "weight_kept_percent": 97, "on_the_dopant_percent": 5.8}, "valence_edge": {"shift_eV": -0.03, "weight_kept_percent": 96, "on_the_dopant_percent": 0.1}, "free_electrons": {"with_the_dopant": {"fermi_level_above_the_conduction_edge_eV": 0.848, "fermi_level_above_the_valence_edge_eV": 2.785, "absorption_edge's_rise_eV": 0.918, "optical_mass_in_electron_masses": 0.398, "unscreened_plasma_energy_eV": 1.39}, "undoped_in_a_uniform_background": {"gap_change_eV": 0.0, "fermi_level_above_the_conduction_edge_eV": 0.887, "absorption_edge's_rise_eV": 1.022, "optical_mass_in_electron_masses": 0.382, "unscreened_plasma_energy_eV": 1.42}, "undoped_with_rigid_bands": {"fermi_level_above_the_conduction_edge_eV": 0.887, "absorption_edge's_rise_eV": 1.022, "optical_mass_in_electron_masses": 0.382, "optical_mass_by_axis": {"across c": 0.392, "along c": 0.363}, "unscreened_plasma_energy_eV": 1.42, "states_at_the_fermi_level_per_eV_cm3": 1.3e+21}}, "band_at_the_fermi_surface": {"slope_over_the_undoped_band's": 0.96, "with_only_the_seven_nearest_put_down_to_the_array": 0.93, "with_the_array's_own_slowing": 0.88, "weight_kept_percent": 84, "on_the_dopant_percent": 12.0, "mostly_in_its_shell": "s", "on_the_replaced_atom_when_undoped_percent": 1.3}, "scattering_potential_for_electrons_eV_ang3": 190.0}, "agreement": "The methods agree on the number of free carriers. At the undoped lattice the gap narrows in HSE06, r²SCAN, TASK and LAK. Against the rigid bands', the optical mass changes by no more than 8% in HSE06, r²SCAN and LAK, and rises in TASK. That difference may be due to the correction for the array, rather than to the functionals."}, "run_times": ["PBEsol relaxation of a doped cell in VASP, 6 runs (72 atoms): 478 to 1,381 s each on 8 vCPUs (AMD EPYC, Intel Xeon).", "r²SCAN relaxation of a doped cell in VASP, 2 runs (72 atoms): 1,883 to 3,662 s each on 32 vCPUs (AMD EPYC, Intel Xeon).", "r²SCAN bands of the doped cell in VASP (72 atoms): 1,880 s on 32 vCPUs (Intel Xeon).", "r²SCAN stress of the doped cell in VASP (72 atoms): 1,600 s on 32 vCPUs (Intel Xeon).", "r²SCAN stress of the undoped cell in VASP (72 atoms): 1,086 s on 32 vCPUs (AMD EPYC).", "r²SCAN bands of the undoped cell in VASP (72 atoms): 857 s on 32 vCPUs (Intel Xeon).", "r²SCAN bands of the undoped cell with carriers in a uniform background in VASP (72 atoms): 802 s on 32 vCPUs (AMD EPYC).", "TASK bands of the doped cell in VASP (72 atoms): 1,331 s on 32 vCPUs (AMD EPYC).", "TASK bands of the undoped cell in VASP (72 atoms): 837 s on 32 vCPUs (AMD EPYC).", "TASK bands of the undoped cell with carriers in a uniform background in VASP (72 atoms): 1,280 s on 32 vCPUs (AMD EPYC).", "LAK bands of the doped cell in VASP (72 atoms): 1,026 s on 32 vCPUs (Intel Xeon).", "LAK bands of the undoped cell in VASP (72 atoms): 1,139 s on 32 vCPUs (AMD EPYC).", "LAK bands of the undoped cell with carriers in a uniform background in VASP (72 atoms): 815 s on 32 vCPUs (Intel Xeon).", "HSE06 bands of the doped cell in VASP (72 atoms): 9,247 s on 32 vCPUs (AMD EPYC).", "HSE06 bands of the undoped cell in VASP (72 atoms): 9,607 s on 32 vCPUs (AMD EPYC).", "HSE06 bands of the undoped cell with carriers in a uniform background in VASP (72 atoms): 9,843 s on 32 vCPUs (AMD EPYC)."]}